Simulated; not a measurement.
{"formula": "YNiPdSi2", "space_group": "I-4m2", "property": "optical response and colour of a metal", "method": {"name": "r²SCAN", "program": "dft", "known_error": "In our tests on 21 metals, its reflectance near 633 nm missed the measured one by 4 percentage points in the median, but by 19 to 28 in copper, TiN and AuAl₂, and in an earlier test by 38 in VN."}, "notes": ["The spectrum is that of independent particles, without local fields or spin–orbit coupling. The free electrons' damping isn't calculated, but taken as 0.1 eV. The transitions between bands are smeared by 0.1 eV, and their lifetimes, which would smooth peaks and dips, are left out.", "A reflectance is a flat surface's at normal incidence, and the colour is that of its mirror reflection in daylight. They and ε are means over polarisations. The film is free-standing and has that mean ε, and the sunlight is AM1.5G. The sphere is far smaller than the wavelength, and a value for a range is a mean over photon energy.", "The lowest plasmon is taken as the first energy at which ε₁ rises through zero with an ε₂ under 2, or under 5 if that zero is sharp. The strongest peak of energy loss can lie far higher. Over 8 eV ε₁ often grazes zero, so the plasmon can be many eV wide, and another zero could have counted. Its energy hasn't been tested against measurement."], "values": {"unscreened_plasma_energy_of_free_electrons_eV": 5.22, "least_unscreened_plasma_energy_over_polarisations_eV": 4.51, "polarisation_of_plasmon_and_onset": "along c", "lowest_plasmon_eV": 16.43, "interband_onset_eV": null, "reflectance_percent": {"450 nm": 40, "550 nm": 42, "633 nm": 52, "650 nm": 54}, "permittivity_at_633_nm": {"ε1": -3.0, "ε2": 9.8}, "interband_ε2": {"0.5 eV": 45, "0.75 eV": 42, "1 eV": 28, "1.25 eV": 16, "1.5 eV": 13, "2 eV": 9.4, "3 eV": 10, "5 eV": 7.8}, "plasmonic_quality_−ε1/ε2_at_633_nm": 0.3, "colour_CIELAB": {"L*": 72, "a*": 7, "b*": 5, "C*": 9}, "sunlight_absorbed_by_an_opaque_piece_percent": 41, "daylight_through_a_10_nm_film_percent": 42, "width_of_hyperbolic_range_eV": 0.0, "absorption_of_a_small_sphere_in_water_um2_per_um3": {"400 to 700 nm": 22, "700 to 1350 nm": 6.5}, "mean_interband_ε2_from_800_to_2500_nm": 28}, "structure": {"cell": {"a": 4.043, "c": 9.747}, "sites": [["Y", "2a", 0, 0, 0], ["Ni", "2c", 0, 0.5, 0.25], ["Pd", "2d", 0, 0.5, 0.75], ["Si", "4e", 0, 0, 0.3786]], "relaxed_in": "r²SCAN", "starting_structure": "a calculated one from the Open Quantum Materials Database"}, "ground_state": {"method": "r²SCAN", "program": "dft", "energy_above_hull_meV_per_atom": 32, "magnetic_order": "none"}, "notes_on_the_results": {"notes": ["The free electrons' plasma energy is 5.22 eV (4.5 across c and 6.4 along c). The plasmon is given for light polarised along c, where the crystal conducts best. That polarisation's ε₁ first rises through zero at 2.40 eV, but with an ε₂ of 6.7 that is too damped to count as a plasmon. The lowest zero that is sharp, or has little loss, is the plasmon at 16.43 eV.", "For light polarised along c, the ε₂ of the transitions between bands is already over 1 at 0.3 eV, the lowest energy that is looked at, so no onset is given. A clear window, in which it stays under 1 just above the plasmon, is looked for only where the plasmon lies under 5 eV.", "At 633 nm, by axis, ε is −0.70 + 11i across c and −7.5 + 6.8i along c. Depending on the polarisation, it reflects 46% across c and 66% along c, a contrast of 20 points.", "Between 0.5 and 5 eV, a small sphere of it in water absorbs with its most prominent peak at 2.20 eV, where its cross-section for each volume is 26 μm² per μm³ and ε is −3.1 + 5.6i for the polarisation that absorbs most. By 5 eV that cross-section has risen further, to 44. The sphere's plasmon needs ε₁ near −3.5 and a small ε₂.", "From 2.02 eV to 2.39 eV, ε₁ is negative for one polarisation and positive for another, and that is the widest of several such stretches. But to count as hyperbolic it has to be larger in size than ε₂ in both, and no such range is 0.05 eV wide. Within that stretch it comes nearest at 2.31 eV, where ε is 2.1 + 11i across c and −1.1 + 5.9i along c."]}, "run_times": {"this_property": ["r²SCAN single point with independent-particle optics (5 atoms, 864 k-points, 69 bands, k·p interpolation between the k-points): 58 s on 4 vCPUs (AMD EPYC)."]}}